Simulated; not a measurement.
{"material": "amorphous SiO₂/largely crystalline HfO₂ with an oxide layer of 75% La and 25% Sm", "family": "dipole layers between amorphous silica and largely crystalline hafnia", "design": {"dopant": "La", "codopant": "Sm", "share": 25}, "added_cations_1e14_per_cm2": {"La": 5.44, "Sm": 1.81}, "method": "Learned potentials made this structure. NEP89 quenched the two films, and PET-MAD relaxed them, and then, with every mass set to 25 u, melted the middle of the stack at 5000 K, held it at 3200 K for 4.5 ps, cooled it to 1400 K in 9 ps and then to 100 K, and relaxed it. r²SCAN in our DFT code at 500 eV (PAW, Γ point, dipole correction) then relaxed it for up to 12 steps, towards 0.12 eV/Å. Atoms tagged 0 stayed where the potentials put them, and those tagged 2 moved as one body. The undoped stacks' and crystalline oxides' values were calculated beforehand in our DFT code, with the same PAW files. A threshold shift is the vacuum step of a blank, which is the same stack with a layer of HfO₂, less this stack's. The learned potential is poor for open 4f shells, so it melted Y in place of Sm, and only the DFT relaxation tells the two apart. There Sm is trivalent, with its 4f electrons held in the core, so their levels are left out of the gap.", "check_against_measurements": "This method missed its check: for six elements, differences between mean shifts were 0.32 V off, where 0.25 was allowed and predicting no change gives 0.44. That supports a large change's direction, and not its size. The other quantities are unchecked. No measured shift was compared for Sm.", "limits": "There is no silicon channel, gate metal or fixed charge, and the layer was put at the interface by hand. The potentials have no explicit long-range electrostatics. PET-MAD's energies favour large dipoles more than r²SCAN's do, so it probably exaggerates differences between layers. The slab's free faces can set its gap. The melt's height is fixed by an assumed volume for each oxide, which the added thickness mostly repeats.", "note": "This is one small glass. Its step scatters from glass to glass by 0.6 to 1.2 V, depending on the layer, so only the mean of many is a prediction. A state's shares are as our DFT code divides it among the atoms, and another division would give other shares.", "caution": "Some of these results are doubtful; see the notes after them.", "zero_of_the_shifts": "The blank only adds HfO₂ to HfO₂, which should shift nothing, yet its vacuum step lies 0.26 ± 0.05 V from that of the stack with no layer, for an unknown cause. So the zero of these shifts is unsure by about that much, and those from the blank were mostly more negative than the measured ones.", "threshold_shift_of_all_cells_V": {"mean": -0.629, "standard_error": 0.072, "cells": 127, "mean_from_the_stack_with_no_layer": -0.373}, "r2SCAN": {"vacuum_step_hafnia_less_silica_eV": -0.23, "slab_gap_eV": 4.169, "highest_filled_state_shares": {"O": 0.95, "Si": 0.0, "Hf": 0.05, "La": 0.0, "Sm": 0.0}, "lowest_empty_state_shares": {"O": 0.64, "Si": 0.26, "Hf": 0.01, "La": 0.08, "Sm": 0.01}, "threshold_shift_V": -1.329, "largest_force_left_eV_per_angstrom": 0.072, "dopants": {"La": {"effective_coordination_number": 5.05, "oxygen_bond_angstrom": 2.42, "share_of_its_oxygens_on_Si": 0.61, "share_of_its_oxygens_on_Hf": 0.48}, "Sm": {"effective_coordination_number": 5.55, "oxygen_bond_angstrom": 2.327, "share_of_its_oxygens_on_Si": 0.5, "share_of_its_oxygens_on_Hf": 0.67}}, "Si_O_Si_bridges": 39, "oxygens_on_one_Si": 18, "O_O_bonds": 0}, "structure_from_the_learned_potentials": {"cell_angstrom": [10.5, 10.5, 30.0], "elements": "O O Si O O O O Si Si O O Si O O O Si O O Si Si Si O O Si O O O Si O O Si Si O O O O O Si Si O O O Si Si O O Si O O Si O O O O O O O O O Si O Si Si O O O O Si Si O O Si O Hf O Hf O Hf Hf O O Hf Hf O O O O Hf O O O O O O O Hf O Hf O Hf O Hf O O Hf O O Hf O O O Hf O Hf O O O O O Hf O O O Hf O O O O Hf Hf O Hf Hf Hf O O O Hf O O O O O Hf O La La La O La O O Sm O Sm O O O O O La O O La", "tags": "01110100010100111001001000001100110001001010111011101010000110101111011111221112112122221122211211111212211122222222111112111212122112122221122211111111111111111111", "positions_angstrom": [[2.293, 9.936, 7.391], [8.109, 0.088, 9.903], [1.753, 7.302, 14.091], [3.83, 1.778, 15.743], [10.026, 10.475, 7.596], [2.835, 5.178, 11.013], [7.614, 9.796, 6.287], [3.198, 8.731, 6.796], [0.568, 2.601, 8.864], [8.386, 3.656, 15.914], [9.346, 1.275, 5.499], [5.039, 2.151, 11.409], [1.461, 1.271, 8.872], [9.196, 4.045, 5.631], [0.819, 2.474, 12.415], [7.059, 6.681, 9.75], [7.02, 5.34, 12.906], [6.15, 9.936, 8.443], [1.002, 10.329, 8.29], [3.208, 5.111, 15.386], [3.392, 6.002, 7.673], [3.493, 7.612, 7.949], [7.658, 1.519, 14.222], [0.441, 7.893, 5.996], [5.853, 1.203, 6.481], [0.282, 7.858, 7.638], [1.754, 5.787, 7.739], [6.083, 5.442, 6.938], [8.278, 7.842, 9.499], [5.774, 0.704, 10.939], [0.398, 6.431, 8.448], [9.341, 2.633, 6.42], [7.757, 5.3, 10.413], [1.815, 6.91, 12.477], [2.081, 8.043, 5.724], [0.166, 2.857, 7.322], [4.703, 9.292, 6.315], [3.096, 4.038, 9.856], [6.062, 10.117, 6.826], [10.09, 9.16, 5.415], [6.674, 1.983, 16.641], [6.029, 2.026, 8.942], [2.467, 1.081, 16.362], [9.2, 10.286, 6.191], [0.147, 9.534, 9.672], [1.625, 3.72, 9.341], [9.066, 9.204, 10.172], [9.614, 5.577, 7.852], [9.98, 2.747, 10.053], [8.015, 2.085, 15.675], [8.68, 3.408, 12.11], [6.267, 6.156, 8.381], [0.335, 7.987, 14.32], [4.55, 5.86, 6.471], [6.138, 3.34, 11.473], [10.116, 6.56, 5.484], [7.469, 5.895, 6.165], [5.995, 3.833, 6.942], [8.076, 2.392, 7.4], [6.597, 0.549, 9.531], [4.439, 1.642, 12.79], [9.087, 5.544, 6.276], [10.222, 3.292, 11.605], [3.85, 4.76, 8.642], [0.208, 4.886, 11.791], [3.099, 10.11, 16.704], [5.972, 7.179, 10.826], [1.378, 5.88, 11.313], [6.465, 2.39, 7.424], [3.119, 8.163, 14.359], [0.698, 6.603, 10.014], [7.408, 4.333, 11.705], [9.606, 1.744, 19.709], [5.127, 0.822, 16.974], [4.595, 0.51, 22.576], [8.087, 1.772, 24.154], [4.564, 4.8, 18.701], [8.204, 5.565, 20.337], [4.224, 8.17, 16.115], [6.333, 2.923, 24.583], [6.006, 7.629, 17.433], [7.483, 8.313, 16.162], [9.833, 4.358, 23.052], [9.805, 4.472, 20.968], [4.594, 5.76, 22.57], [9.84, 0.481, 24.529], [1.084, 0.515, 22.571], [4.589, 7.019, 24.152], [6.338, 8.052, 13.648], [7.76, 6.522, 15.528], [9.843, 8.173, 24.581], [8.09, 8.488, 22.768], [4.592, 8.487, 22.763], [4.784, 10.028, 18.73], [9.177, 8.464, 17.237], [4.588, 1.772, 24.155], [2.904, 4.521, 20.895], [2.882, 8.558, 19.249], [7.774, 7.467, 19.847], [4.496, 5.729, 20.445], [9.233, 1.262, 16.405], [1.085, 1.773, 24.153], [3.493, 4.351, 13.971], [1.084, 3.239, 22.762], [1.086, 7.023, 24.148], [6.372, 1.858, 20.46], [7.87, 9.978, 18.888], [7.995, 0.771, 20.47], [6.344, 0.482, 24.526], [4.587, 3.234, 22.76], [2.836, 5.73, 24.514], [9.84, 9.61, 23.055], [8.083, 5.765, 22.571], [2.836, 4.353, 23.049], [8.084, 3.238, 22.764], [1.078, 5.763, 22.568], [8.871, 8.968, 11.778], [4.569, 2.023, 18.452], [6.299, 9.825, 20.976], [1.054, 5.486, 20.431], [10.13, 6.747, 19.757], [2.837, 8.17, 24.58], [2.966, 9.909, 20.829], [4.588, 0.933, 20.355], [4.741, 7.632, 19.974], [6.338, 5.73, 24.528], [6.338, 4.954, 20.895], [6.337, 8.172, 24.585], [9.574, 8.589, 19.245], [6.343, 9.605, 23.057], [8.095, 0.515, 22.573], [3.066, 3.418, 18.605], [6.282, 8.669, 19.309], [6.336, 4.357, 23.054], [2.384, 6.966, 20.238], [9.835, 2.924, 24.581], [2.837, 0.481, 24.522], [8.089, 7.02, 24.156], [2.836, 2.922, 24.58], [2.859, 2.004, 20.241], [9.697, 9.792, 20.906], [1.089, 8.49, 22.758], [9.834, 5.731, 24.524], [2.84, 9.606, 23.055], [0.978, 9.365, 18.893], [10.447, 9.846, 15.759], [4.962, 6.511, 12.785], [8.646, 7.122, 13.346], [3.834, 2.754, 10.48], [6.943, 10.25, 13.131], [3.076, 7.617, 17.51], [8.102, 4.709, 18.548], [1.069, 0.724, 20.302], [1.199, 4.272, 18.848], [2.625, 2.382, 13.658], [2.968, 4.157, 16.636], [1.857, 6.002, 15.059], [8.489, 9.249, 14.673], [5.771, 9.658, 15.896], [1.768, 1.798, 17.645], [6.544, 4.912, 16.859], [4.527, 6.14, 15.531], [1.479, 1.06, 15.083], [9.869, 3.166, 17.87]]}, "structure_after_r2SCAN": {"cell_angstrom": [10.5, 10.5, 30.0], "elements": "O O Si O O O O Si Si O O Si O O O Si O O Si Si Si O O Si O O O Si O O Si Si O O O O O Si Si O O O Si Si O O Si O O Si O O O O O O O O O Si O Si Si O O O O Si Si O O Si O Hf O Hf O Hf Hf O O Hf Hf O O O O Hf O O O O O O O Hf O Hf O Hf O Hf O O Hf O O Hf O O O Hf O Hf O O O O O Hf O O O Hf O O O O Hf Hf O Hf Hf Hf O O O Hf O O O O O Hf O La La La O La O O Sm O Sm O O O O O La O O La", "tags": "01110100010100111001001000001100110001001010111011101010000110101111011111221112112122221122211211111212211122222222111112111212122112122221122211111111111111111111", "positions_angstrom": [[2.293, 9.936, 7.391], [8.142, 0.108, 9.843], [1.634, 7.538, 14.002], [3.658, 2.068, 15.675], [10.026, 10.475, 7.596], [2.809, 5.242, 10.996], [7.614, 9.796, 6.287], [3.198, 8.731, 6.796], [0.568, 2.601, 8.864], [8.271, 3.952, 15.802], [9.346, 1.275, 5.499], [5.085, 2.234, 11.374], [1.461, 1.271, 8.872], [9.196, 4.045, 5.631], [0.719, 2.441, 12.32], [7.069, 6.762, 9.717], [6.936, 5.442, 12.871], [6.15, 9.936, 8.443], [1.002, 10.329, 8.29], [3.093, 5.378, 15.308], [3.392, 6.002, 7.673], [3.493, 7.612, 7.949], [7.518, 1.791, 14.163], [0.441, 7.893, 5.996], [5.853, 1.203, 6.481], [0.282, 7.858, 7.638], [1.754, 5.787, 7.739], [6.083, 5.442, 6.938], [8.276, 7.898, 9.374], [5.796, 0.76, 10.935], [0.398, 6.431, 8.448], [9.341, 2.633, 6.42], [7.791, 5.422, 10.41], [1.734, 7.031, 12.42], [2.081, 8.043, 5.724], [0.166, 2.857, 7.322], [4.703, 9.292, 6.315], [3.073, 4.074, 9.867], [6.062, 10.117, 6.826], [10.09, 9.16, 5.415], [6.508, 2.35, 16.544], [6.029, 2.026, 8.942], [2.29, 1.408, 16.348], [9.2, 10.286, 6.191], [0.193, 9.54, 9.636], [1.618, 3.723, 9.348], [9.091, 9.217, 10.103], [9.614, 5.577, 7.852], [9.928, 2.802, 9.991], [7.876, 2.382, 15.603], [8.636, 3.508, 12.07], [6.267, 6.156, 8.381], [0.215, 8.225, 14.223], [4.55, 5.86, 6.471], [6.128, 3.459, 11.348], [10.116, 6.56, 5.484], [7.469, 5.895, 6.165], [5.995, 3.833, 6.942], [8.076, 2.392, 7.4], [6.62, 0.553, 9.529], [4.558, 1.756, 12.809], [9.087, 5.544, 6.276], [10.161, 3.33, 11.552], [3.85, 4.76, 8.642], [0.22, 4.898, 11.78], [2.916, 10.43, 16.677], [5.981, 7.287, 10.774], [1.345, 5.934, 11.312], [6.465, 2.39, 7.424], [2.967, 8.44, 14.256], [0.677, 6.633, 10.002], [7.383, 4.452, 11.678], [9.362, 2.177, 19.575], [4.972, 1.165, 16.914], [4.404, 0.942, 22.471], [7.896, 2.204, 24.05], [4.411, 5.201, 18.621], [8.017, 5.955, 20.238], [4.078, 8.47, 16.018], [6.142, 3.355, 24.479], [5.804, 8.023, 17.332], [7.331, 8.558, 16.092], [9.642, 4.79, 22.948], [9.624, 4.88, 20.867], [4.403, 6.192, 22.466], [9.649, 0.914, 24.424], [0.892, 0.948, 22.466], [4.398, 7.452, 24.047], [6.128, 8.203, 13.702], [7.642, 6.762, 15.532], [9.651, 8.605, 24.477], [7.899, 8.92, 22.664], [4.401, 8.919, 22.658], [4.63, 10.419, 18.621], [9.009, 8.8, 17.136], [4.397, 2.204, 24.05], [2.72, 4.948, 20.784], [2.697, 8.957, 19.106], [7.584, 7.85, 19.734], [4.311, 6.153, 20.353], [9.074, 1.557, 16.35], [0.893, 2.205, 24.049], [3.427, 4.62, 13.893], [0.893, 3.672, 22.657], [0.895, 7.455, 24.044], [6.202, 2.26, 20.337], [7.681, 10.364, 18.768], [7.813, 1.16, 20.356], [6.152, 0.914, 24.422], [4.396, 3.666, 22.655], [2.645, 6.162, 24.409], [9.649, 10.042, 22.95], [7.892, 6.198, 22.467], [2.644, 4.785, 22.945], [7.893, 3.671, 22.659], [0.887, 6.195, 22.464], [8.946, 8.91, 11.672], [4.404, 2.413, 18.336], [6.105, 10.228, 20.869], [0.864, 5.893, 20.322], [9.929, 7.136, 19.657], [2.646, 8.602, 24.475], [2.801, 10.304, 20.691], [4.439, 1.319, 20.271], [4.552, 8.043, 19.869], [6.146, 6.163, 24.423], [6.147, 5.368, 20.799], [6.146, 8.604, 24.48], [9.389, 8.974, 19.143], [6.152, 10.038, 22.953], [7.904, 0.947, 22.468], [2.929, 3.819, 18.572], [6.104, 9.062, 19.216], [6.144, 4.789, 22.95], [2.189, 7.376, 20.098], [9.644, 3.356, 24.477], [2.646, 0.913, 24.417], [7.898, 7.452, 24.051], [2.645, 3.354, 24.475], [2.76, 2.444, 20.202], [9.492, 10.199, 20.79], [0.898, 8.922, 22.653], [9.642, 6.164, 24.419], [2.649, 10.038, 22.95], [0.78, 9.727, 18.759], [10.262, 10.151, 15.617], [4.883, 6.638, 12.74], [8.533, 7.334, 13.307], [3.791, 2.792, 10.535], [6.494, 10.509, 13.354], [2.918, 7.936, 17.395], [7.917, 5.066, 18.46], [0.893, 1.175, 20.142], [1.041, 4.668, 18.742], [2.588, 2.567, 13.551], [2.862, 4.43, 16.556], [1.732, 6.243, 14.98], [8.299, 9.475, 14.569], [5.61, 10.032, 15.727], [1.609, 2.132, 17.639], [6.365, 5.133, 16.79], [4.384, 6.423, 15.457], [1.3, 1.395, 15.068], [9.717, 3.564, 17.754]]}, "notes_on_the_results": {"known_limit": "Where our DFT code holds a lanthanide's 4f shell in the core, it uses pslibrary's PAW files with an added f projector. That projector was set by agreement with VASP, so a repeat in VASP isn't wholly independent. "}, "run_times": ["melt and quench of 2 cells with the learned potential PET-MAD, 64 runs (164 atoms): 2,258 to 6,462 s each on 4 vCPUs (AMD EPYC, Intel Xeon).", "r²SCAN relaxation in our DFT code, 128 runs (164 atoms): 135 to 974 s each on 16 vCPUs (AMD EPYC, Intel Xeon).", "HSE06 single point in our DFT code, 4 runs (164 atoms): 419 to 680 s each on 16 vCPUs (AMD EPYC, Intel Xeon)."]}